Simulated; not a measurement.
{"formula": "KAcSeS", "space_group": "R3m", "property": "electric field gradients and quadrupole couplings", "method": {"name": "r²SCAN+rVV10", "program": "dft", "known_error": "In our tests on 74 crystals, 83 quadrupole couplings of various elements lay typically 10% from the measured ones, and within 25% four times in five, though small ones can be far off."}, "notes": ["The gradients are for atoms at rest. Vzz is the tensor's principal value of largest size. A coupling is the size of eQVzz/h, for the isotope's tabulated quadrupole moment Q (Stone, IAEA, INDC(NDS)-0833, 2021).", "We haven't compared a gradient at Ac with measurement, so the known error doesn't cover it.", "The values leave out spin–orbit coupling.", "The remaining notes are on the crystal's structure and ground state.", "The gap in r²SCAN+rVV10 is typically 20 to 30% too narrow, by our tests.", "With spin–orbit coupling a gap in r²SCAN+rVV10 is usually too narrow, so it needn't be nearer the real one than the gap without."], "values": {"sites": {"K": {"Vzz_1e21_V_per_m2": -0.57, "asymmetry": 0.0, "Vzz_axis": "along c", "isotope": "39K", "quadrupole_coupling_size_MHz": 0.832, "highest_NQR_line_MHz": 0.416}, "Ac": {"Vzz_1e21_V_per_m2": 11.8, "asymmetry": 0.0}, "Se": {"Vzz_1e21_V_per_m2": 0.89, "asymmetry": 0.0}, "S": {"Vzz_1e21_V_per_m2": -0.032, "asymmetry": 0.0, "isotope": "33S", "quadrupole_coupling_size_MHz": 0.053, "highest_NQR_line_MHz": 0.027}}}, "structure": {"cell": {"a": 4.48, "c": 22.297}, "sites": [["K", "3a", 0, 0, 0], ["Ac", "3a", 0, 0, 0.4951], ["Se", "3a", 0, 0, 0.2397], ["S", "3a", 0, 0, 0.7595]], "relaxed_in": "r²SCAN+rVV10", "starting_structure": "a calculated one from the Alexandria database"}, "ground_state": {"method": "r²SCAN+rVV10", "program": "dft", "energy_above_hull_meV_per_atom": 3, "magnetic_order": "none"}, "run_times": {"this_property": ["r²SCAN+rVV10 single point with electric field gradients (4 atoms, 338 k-points): 30 s on 4 vCPUs (Intel Xeon)."]}}